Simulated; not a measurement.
{"material": "amorphous Hf₅₀Al₂₄La₁₇Sr₉ oxynitride with 20% N", "family": "amorphous high-κ oxides", "design": {"base": "Hf", "second": "Al", "second_percent": 24, "third": "La", "third_percent": 17, "fourth": "Sr", "fourth_percent": 9, "nitrogen": 20}, "nominal_atomic_percent": {"Al": 9.41, "Hf": 19.61, "La": 6.67, "N": 12.16, "O": 48.63, "Sr": 3.53}, "method": "One cell of this glass, which learned potentials quenched from the melt and DFT then relaxed. One cell's values scatter about the glass's. Springs kept the hot anions from pairing. So fast a quench leaves more disorder than a real glass has, and the composition may really crystallise or unmix. VASP then calculated the cells in r²SCAN+rVV10 at one k-point, without spin. A cell counts as relaxed if no force is over 0.15 eV/Å. A learned potential proposes how the ions follow a strain or a field, and directions in which it slides are pinned. That can leave one cell's modulus a fifth too high. The moduli are Voigt's averages, an upper bound. Neighbours are counted within 1.32 times the cation's usual distance to its three nearest anions, and their means are over the cations. The mean bond length averages each kind of bond's median. The formation energy is from the elements' crystals and molecules, whose runs had their own cutoff and k-meshes, with no correction. The electrons' responses are plain r²SCAN's. The spectrum is of independent electrons on a finer mesh, with the empty bands raised by HSE06's shift. Tauc's line is fitted where α is 30,000 to 200,000 per cm, and no gap is given where it ends well below the cells' lowest transitions. The index is at 633 nm, from ε∞ in a finite field, with that spectrum's dispersion.", "check_against_measurements": {"summary": "Against measurements on dense films and bulk glasses of oxides and oxynitrides, this method's mean error, and its root-mean-square error in a change, were: density 1% low and 5% (45 cases); Young's modulus 18% low and 21% (29 cases); index 1% high and 3% (34 cases); dielectric constant κ 3% low and 37% (76 cases); Tauc gap 13% low and 23% (31 cases, and 1 with no value). Over amorphous materials of all sorts, they were 1% high and 2% for 50 bond lengths, and 1% high and 13% for 53 coordination numbers. No formation energy or thermal conductivity was compared.", "properties": {"density": {"bar": "met", "least_change_taken_as_resolved": "12%"}, "Young's modulus": {"bar": "missed, with an error in a change of 21% (23% among films), against a bar of 11% and 64% for predicting no change", "least_change_taken_as_resolved": "26%"}, "refractive index": {"bar": "missed, with an error in a change of 4.1% among films, against a bar of 3.5% and 19% for predicting no change", "least_change_taken_as_resolved": "7%"}, "dielectric constant κ": {"bar": "missed, with an error in a change of 37% (45% among films), against a bar of 15% and 90% for predicting no change", "least_change_taken_as_resolved": "57%"}, "Tauc gap": {"bar": "missed, with an error in a change of 23%, against a bar of 9% and 39% for predicting no change", "least_change_taken_as_resolved": "26%"}, "mean bond length": {"bar": "missed, with an error in a change of 2.7% among films, against a bar of 2% and 22% for predicting no change", "least_change_taken_as_resolved": "4%"}, "mean coordination number": {"bar": "missed, with an error in a change of 13% (15% among films), against a bar of 10% and 69% for predicting no change", "least_change_taken_as_resolved": "17%"}}}, "atoms_in_the_cell": {"Al": 10, "Hf": 20, "La": 6, "N": 12, "O": 49, "Sr": 3}, "density_g_per_cm3": 7.322, "youngs_modulus_gpa": 120.045, "mean_coordination": 5.769, "mean_bond_length_angstrom": 2.177, "formation_energy_ev_per_atom": -3.147, "static_dielectric_constant": 19.303, "refractive_index": 2.096, "tauc_gap_ev": 3.937, "bulk_modulus_gpa": 107.398, "shear_modulus_gpa": 45.689, "electronic_dielectric_constant": 4.222, "hse06_gap_between_levels_at_gamma_ev": 4.016, "failures": [], "structure_from_the_learned_potential": {"cubic_cell_side_angstrom": 11.021, "positions_angstrom": {"Al": [[10.581, 9.364, 5.619], [8.73, 8.78, 8.163], [6.607, 2.29, 3.444], [10.705, 1.857, 10.506], [1.753, 7.618, 4.485], [10.405, 3.035, 7.386], [1.724, 10.783, 0.126], [7.959, 4.319, 4.582], [10.548, 9.682, 2.795], [4.792, 7.239, 0.822]], "Hf": [[6.581, 9.242, 10.074], [7.738, 7.382, 5.322], [8.525, 5.239, 7.547], [3.214, 9.624, 6.16], [9.813, 3.437, 2.155], [4.571, 10.618, 2.147], [1.754, 7.574, 1.557], [7.378, 1.177, 0.796], [6.751, 6.267, 9.905], [5.273, 3.39, 9.807], [9.192, 1.063, 4.298], [10.147, 6.752, 3.288], [5.997, 10.391, 4.992], [4.595, 8.01, 3.702], [9.741, 10.097, 0.096], [7.755, 8.812, 2.122], [7.127, 5.635, 1.965], [4.11, 0.097, 8.814], [2.871, 7.771, 9.593], [9.948, 6.784, 11.008]], "La": [[4.666, 6.144, 6.799], [0.739, 0.467, 7.735], [1.718, 0.721, 3.482], [0.983, 4.098, 4.889], [7.615, 1.305, 7.416], [3.825, 2.34, 5.952]], "N": [[9.801, 8.357, 1.427], [8.267, 2.109, 2.468], [3.812, 10.076, 4.042], [6.165, 9.6, 3.073], [7.926, 6.993, 3.27], [3.077, 9.323, 8.23], [7.343, 5.444, 5.886], [7.67, 10.179, 0.482], [5.904, 8.236, 5.427], [9.59, 4.747, 3.756], [0.856, 8.505, 3.157], [6.878, 7.509, 0.583]], "O": [[5.685, 1.406, 2.016], [7.847, 2.589, 4.986], [8.675, 5.847, 9.539], [6.545, 4.117, 3.291], [9.186, 1.179, 10.935], [3.573, 4.57, 5.803], [9.546, 8.545, 9.78], [6.05, 4.861, 0.26], [0.179, 3.005, 0.701], [0.312, 6.132, 1.627], [10.403, 4.806, 6.996], [0.005, 2.587, 8.987], [2.811, 6.804, 3.163], [2.743, 6.272, 8.318], [7.868, 10.91, 5.46], [9.573, 8.277, 4.693], [2.826, 0.307, 1.426], [0.213, 0.126, 10.103], [3.667, 3.507, 10.837], [1.225, 8.819, 5.896], [4.718, 2.069, 8.29], [3.168, 6.464, 0.415], [9.845, 1.528, 6.491], [8.972, 7.306, 7.09], [10.786, 2.252, 3.59], [5.93, 4.94, 8.577], [5.232, 6.441, 2.402], [7.697, 10.245, 8.634], [10.084, 9.661, 7.275], [0.636, 6.704, 10.005], [1.132, 2.779, 6.7], [3.338, 7.655, 5.399], [4.079, 8.671, 1.626], [8.92, 10.45, 2.892], [2.694, 2.756, 3.798], [5.585, 1.415, 4.629], [4.923, 10.778, 6.782], [10.786, 10.711, 4.5], [6.688, 2.125, 10.252], [8.932, 5.183, 1.081], [2.513, 0.679, 9.709], [0.235, 10.732, 1.494], [2.328, 0.403, 6.049], [0.559, 6.379, 4.851], [1.863, 8.983, 11.01], [4.891, 7.651, 10.037], [8.579, 3.289, 7.93], [5.102, 10.527, 10.4], [7.069, 7.834, 8.639]], "Sr": [[3.863, 4.315, 2.139], [0.461, 6.975, 7.426], [1.66, 4.403, 9.997]]}}, "structure_relaxed_by_dft": {"cubic_cell_side_angstrom": 11.012, "positions_angstrom": {"Al": [[10.558, 9.364, 5.613], [8.725, 8.768, 8.167], [6.597, 2.292, 3.432], [10.697, 1.856, 10.513], [1.744, 7.616, 4.487], [10.35, 3.046, 7.382], [1.715, 10.779, 0.136], [7.939, 4.304, 4.6], [10.546, 9.674, 2.786], [4.806, 7.24, 0.819]], "Hf": [[6.554, 9.229, 10.063], [7.729, 7.384, 5.317], [8.457, 5.239, 7.572], [3.206, 9.606, 6.168], [9.798, 3.431, 2.146], [4.562, 10.604, 2.12], [1.781, 7.579, 1.563], [7.372, 1.157, 0.796], [6.773, 6.258, 9.942], [5.331, 3.396, 9.763], [9.183, 1.076, 4.301], [10.14, 6.741, 3.282], [5.989, 10.372, 5.001], [4.57, 7.983, 3.694], [9.733, 10.081, 0.098], [7.748, 8.814, 2.141], [7.111, 5.607, 1.999], [4.094, 0.101, 8.815], [2.856, 7.734, 9.595], [9.983, 6.773, 11.003]], "La": [[4.686, 6.161, 6.808], [0.701, 0.48, 7.716], [1.719, 0.717, 3.488], [0.989, 4.092, 4.897], [7.56, 1.294, 7.424], [3.846, 2.332, 5.942]], "N": [[9.794, 8.354, 1.43], [8.249, 2.132, 2.463], [3.784, 10.058, 4.035], [6.15, 9.601, 3.079], [7.922, 6.991, 3.276], [3.079, 9.311, 8.244], [7.305, 5.455, 5.881], [7.658, 10.152, 0.47], [5.877, 8.211, 5.43], [9.555, 4.742, 3.748], [0.868, 8.501, 3.154], [6.845, 7.506, 0.604]], "O": [[5.678, 1.414, 2.005], [7.829, 2.577, 4.99], [8.706, 5.862, 9.549], [6.511, 4.116, 3.324], [9.192, 1.177, 10.973], [3.587, 4.549, 5.854], [9.56, 8.53, 9.771], [6.082, 4.814, 0.267], [0.189, 3.04, 0.68], [0.321, 6.142, 1.626], [10.349, 4.813, 7.017], [10.961, 2.564, 8.974], [2.805, 6.798, 3.174], [2.751, 6.253, 8.294], [7.858, 10.882, 5.452], [9.568, 8.276, 4.675], [2.826, 0.325, 1.426], [0.216, 0.133, 10.094], [3.683, 3.511, 10.729], [1.214, 8.822, 5.892], [4.8, 2.055, 8.251], [3.188, 6.462, 0.422], [9.822, 1.542, 6.47], [8.957, 7.305, 7.076], [10.768, 2.256, 3.578], [6.036, 4.937, 8.548], [5.225, 6.421, 2.396], [7.686, 10.233, 8.626], [10.061, 9.663, 7.27], [0.695, 6.716, 9.998], [1.113, 2.812, 6.731], [3.321, 7.642, 5.403], [4.08, 8.66, 1.623], [8.921, 10.466, 2.863], [2.676, 2.773, 3.791], [5.594, 1.398, 4.616], [4.917, 10.762, 6.783], [10.768, 10.704, 4.493], [6.718, 2.097, 10.217], [8.923, 5.212, 1.092], [2.513, 0.712, 9.712], [0.255, 10.732, 1.496], [2.334, 0.415, 6.074], [0.551, 6.372, 4.85], [1.881, 8.989, 11.01], [4.897, 7.622, 10.007], [8.538, 3.282, 7.918], [5.071, 10.521, 10.41], [7.087, 7.805, 8.646]], "Sr": [[3.823, 4.289, 2.056], [0.447, 6.968, 7.418], [1.674, 4.345, 9.824]]}}, "run_times": ["melt and quench on the learned potential PET-MAD-S 1.6 (with VASP's single points, to correct its pressure), 6 runs (97 to 100 atoms): 7,253 to 10,261 s each on 4 vCPUs (AMD EPYC).", "r²SCAN+rVV10 relaxation in VASP, 6 runs (97 to 100 atoms): 566 to 2,957 s each on 16 vCPUs (AMD EPYC, Intel Xeon).", "r²SCAN response to a field in VASP, 4 runs (99 to 100 atoms): 1,991 to 3,968 s each on 16 vCPUs (AMD EPYC, Intel Xeon).", "r²SCAN+rVV10 force constants in VASP, 4 runs (99 to 100 atoms): 1,004 to 2,205 s each on 16 vCPUs (AMD EPYC).", "r²SCAN+rVV10 elastic constants in VASP, 6 runs (97 to 100 atoms): 1,535 to 2,533 s each on 16 vCPUs (AMD EPYC, Intel Xeon).", "HSE06 levels in VASP, 4 runs (99 to 100 atoms): 190 to 528 s each on 16 vCPUs (AMD EPYC, Intel Xeon).", "r²SCAN optical spectrum in VASP, 4 runs (99 to 100 atoms): 684 to 1,411 s each on 16 vCPUs (AMD EPYC, Intel Xeon)."]}